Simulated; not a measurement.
{"material": "amorphous Zr₅₃La₂₄Hf₂₃ oxide", "family": "amorphous high-κ oxides", "design": {"base": "Zr", "second": "Hf", "second_percent": 23, "third": "La", "third_percent": 24, "fourth": null, "fourth_percent": 0, "nitrogen": 0}, "nominal_atomic_percent": {"Hf": 7.99, "La": 8.33, "O": 65.28, "Zr": 18.4}, "method": "One cell of this glass, which learned potentials quenched from the melt and DFT then relaxed. One cell's values scatter about the glass's. Springs kept the hot anions from pairing. So fast a quench leaves more disorder than a real glass has, and the composition may really crystallise or unmix. VASP then calculated the cells in r²SCAN+rVV10 at one k-point, without spin. A cell counts as relaxed if no force is over 0.15 eV/Å. A learned potential proposes how the ions follow a strain or a field, and directions in which it slides are pinned. That can leave one cell's modulus a fifth too high. The moduli are Voigt's averages, an upper bound. Neighbours are counted within 1.32 times the cation's usual distance to its three nearest anions, and their means are over the cations. The mean bond length averages each kind of bond's median. The formation energy is from the elements' crystals and molecules, whose runs had their own cutoff and k-meshes, with no correction. The electrons' responses are plain r²SCAN's. The spectrum is of independent electrons on a finer mesh, with the empty bands raised by HSE06's shift. Tauc's line is fitted where α is 30,000 to 200,000 per cm, and no gap is given where it ends well below the cells' lowest transitions. The index is at 633 nm, from ε∞ in a finite field, with that spectrum's dispersion.", "check_against_measurements": {"summary": "Against measurements on dense films and bulk glasses of oxides and oxynitrides, this method's mean error, and its root-mean-square error in a change, were: density 1% low and 5% (45 cases); Young's modulus 18% low and 21% (29 cases); index 1% high and 3% (34 cases); dielectric constant κ 3% low and 37% (76 cases); Tauc gap 13% low and 23% (31 cases, and 1 with no value). Over amorphous materials of all sorts, they were 1% high and 2% for 50 bond lengths, and 1% high and 13% for 53 coordination numbers. No formation energy or thermal conductivity was compared.", "properties": {"density": {"bar": "met", "least_change_taken_as_resolved": "12%"}, "Young's modulus": {"bar": "missed, with an error in a change of 21% (23% among films), against a bar of 11% and 64% for predicting no change", "least_change_taken_as_resolved": "26%"}, "refractive index": {"bar": "missed, with an error in a change of 4.1% among films, against a bar of 3.5% and 19% for predicting no change", "least_change_taken_as_resolved": "7%"}, "dielectric constant κ": {"bar": "missed, with an error in a change of 37% (45% among films), against a bar of 15% and 90% for predicting no change", "least_change_taken_as_resolved": "57%"}, "Tauc gap": {"bar": "missed, with an error in a change of 23%, against a bar of 9% and 39% for predicting no change", "least_change_taken_as_resolved": "26%"}, "mean bond length": {"bar": "missed, with an error in a change of 2.7% among films, against a bar of 2% and 22% for predicting no change", "least_change_taken_as_resolved": "4%"}, "mean coordination number": {"bar": "missed, with an error in a change of 13% (15% among films), against a bar of 10% and 69% for predicting no change", "least_change_taken_as_resolved": "17%"}}}, "known_limit": "In the comparison with measurements, five of nine films with much La or Zr had a calculated κ of 1.6 to 1.8 times the measured one, though two of LaLuO₃ had a third too little. So a rise in κ that comes from adding either may not be real.", "atoms_in_the_cell": {"Hf": 8, "La": 8, "O": 64, "Zr": 18}, "density_g_per_cm3": 6.634, "youngs_modulus_gpa": 126.918, "mean_coordination": 6.676, "mean_bond_length_angstrom": 2.221, "formation_energy_ev_per_atom": -3.698, "static_dielectric_constant": 24.436, "refractive_index": 2.141, "tauc_gap_ev": 5.116, "bulk_modulus_gpa": 101.682, "shear_modulus_gpa": 49.118, "electronic_dielectric_constant": 4.436, "hse06_gap_between_levels_at_gamma_ev": 4.97, "failures": [], "structure_from_the_learned_potential": {"cubic_cell_side_angstrom": 11.056, "positions_angstrom": {"Hf": [[10.423, 3.392, 1.246], [0.052, 6.566, 2.533], [8.868, 8.959, 9.463], [9.011, 10.79, 6.558], [6.76, 10.732, 4.32], [1.95, 10.998, 8.128], [6.947, 3.565, 10.319], [5.173, 3.765, 2.733]], "La": [[2.39, 4.847, 4.605], [9.99, 2.368, 4.689], [5.28, 7.637, 10.527], [8.454, 5.506, 4.513], [0.119, 10.833, 0.247], [0.141, 7.847, 6.232], [5.806, 10.983, 8.385], [9.595, 5.442, 8.735]], "O": [[6.817, 7.754, 1.512], [3.791, 2.638, 4.097], [8.703, 6.45, 6.735], [8.083, 3.36, 8.548], [10.318, 1.914, 10.922], [2.998, 4.316, 6.984], [2.116, 10.078, 10.0], [6.754, 7.034, 4.796], [5.047, 7.904, 6.76], [1.997, 7.393, 0.333], [8.88, 7.09, 10.338], [5.099, 0.893, 10.576], [9.789, 1.569, 6.917], [1.865, 1.333, 6.54], [6.999, 8.368, 8.718], [1.989, 10.402, 1.856], [8.871, 4.356, 0.078], [9.242, 8.876, 7.337], [10.013, 10.619, 2.513], [4.67, 9.657, 9.73], [0.179, 0.537, 8.833], [10.926, 3.484, 8.655], [2.88, 1.753, 8.735], [5.517, 3.057, 8.987], [2.491, 1.488, 0.321], [6.576, 5.562, 10.529], [4.204, 8.14, 3.799], [2.752, 6.868, 5.973], [5.444, 1.824, 6.456], [2.041, 0.668, 4.122], [6.958, 10.6, 2.262], [7.001, 10.009, 6.361], [1.777, 9.03, 7.497], [0.484, 5.057, 1.117], [4.169, 8.965, 1.187], [10.86, 8.919, 9.774], [7.998, 9.187, 4.092], [10.892, 6.224, 4.441], [8.402, 0.031, 8.6], [0.629, 3.659, 5.74], [3.748, 10.602, 7.007], [2.886, 4.408, 10.22], [7.996, 3.592, 5.65], [7.651, 1.825, 10.982], [8.239, 0.784, 4.946], [0.484, 6.666, 8.304], [6.83, 5.164, 2.478], [1.891, 8.943, 4.486], [3.106, 3.751, 2.013], [9.17, 7.087, 2.266], [2.098, 6.378, 2.805], [4.72, 10.601, 4.698], [8.761, 9.85, 0.182], [3.458, 6.95, 9.025], [4.691, 5.234, 4.035], [5.869, 5.26, 7.143], [0.511, 2.169, 2.411], [9.554, 3.986, 2.926], [4.401, 6.221, 1.407], [5.439, 3.236, 0.705], [10.646, 10.233, 5.426], [6.399, 2.216, 3.039], [0.453, 8.479, 2.446], [4.348, 0.748, 1.959]], "Zr": [[6.569, 3.428, 7.04], [3.602, 8.877, 5.713], [6.288, 1.203, 1.292], [4.021, 6.094, 7.35], [7.978, 6.078, 0.858], [3.656, 10.645, 0.234], [1.461, 3.093, 7.476], [2.664, 8.373, 2.378], [1.572, 7.974, 9.415], [5.612, 6.874, 3.105], [3.807, 2.657, 10.242], [8.515, 9.214, 2.139], [0.613, 10.325, 3.675], [3.725, 1.138, 5.503], [9.608, 1.804, 8.982], [2.58, 1.701, 2.422], [7.209, 7.909, 6.695], [2.641, 5.439, 0.837]]}}, "structure_relaxed_by_dft": {"cubic_cell_side_angstrom": 10.922, "positions_angstrom": {"Hf": [[10.523, 3.492, 0.739], [0.072, 6.353, 2.303], [8.705, 8.769, 9.339], [8.85, 10.694, 6.526], [6.576, 0.08, 4.363], [1.77, 0.01, 8.047], [6.825, 3.551, 10.05], [5.047, 3.547, 2.679]], "La": [[2.262, 4.878, 4.661], [10.449, 2.215, 5.127], [5.423, 7.632, 10.452], [8.492, 5.318, 4.37], [0.052, 10.429, 0.315], [0.116, 7.649, 6.155], [5.617, 0.021, 8.254], [9.547, 5.27, 8.512]], "O": [[6.768, 7.557, 1.579], [3.486, 2.67, 3.918], [8.779, 6.435, 6.479], [7.983, 3.26, 8.325], [10.08, 1.634, 0.179], [3.207, 4.211, 6.877], [2.009, 9.951, 9.862], [6.742, 6.783, 4.709], [5.024, 7.838, 6.659], [2.103, 7.518, 0.31], [8.772, 6.879, 10.204], [5.059, 0.78, 10.447], [9.628, 1.563, 7.064], [1.678, 1.588, 6.601], [6.935, 8.152, 8.515], [1.996, 10.363, 1.96], [8.763, 4.17, 10.721], [9.117, 8.781, 7.208], [9.838, 10.38, 2.553], [4.468, 9.487, 9.53], [10.92, 0.385, 8.873], [10.883, 3.36, 9.197], [2.872, 1.615, 8.771], [5.395, 2.891, 8.799], [2.158, 1.416, 0.294], [6.483, 5.464, 10.48], [4.178, 7.962, 3.824], [2.745, 6.759, 6.017], [5.418, 1.752, 6.073], [1.611, 0.862, 4.125], [6.71, 10.461, 2.355], [6.805, 10.107, 6.338], [1.777, 8.922, 7.402], [0.662, 5.228, 0.553], [4.242, 9.004, 1.284], [10.704, 8.633, 9.647], [7.737, 9.161, 4.292], [10.918, 6.005, 4.276], [8.2, 10.863, 8.575], [0.496, 3.96, 6.356], [3.556, 10.592, 6.87], [2.713, 4.12, 9.734], [7.98, 3.53, 5.576], [7.566, 1.71, 10.609], [8.316, 0.876, 4.885], [0.606, 6.474, 8.185], [6.727, 4.948, 2.463], [1.85, 8.729, 4.457], [3.243, 3.653, 1.437], [9.091, 7.168, 2.318], [2.103, 6.135, 2.58], [4.456, 10.592, 4.543], [8.483, 9.597, 0.235], [3.493, 6.6, 9.185], [4.55, 5.051, 3.919], [5.951, 5.236, 7.101], [0.603, 2.846, 2.433], [9.549, 4.729, 2.111], [4.324, 6.314, 1.341], [5.583, 3.12, 0.694], [10.589, 10.213, 5.484], [6.285, 1.991, 3.127], [0.545, 8.315, 2.336], [4.236, 1.107, 1.749]], "Zr": [[6.498, 3.358, 6.855], [3.541, 8.789, 5.665], [6.303, 1.117, 1.183], [4.103, 6.001, 7.351], [8.04, 5.863, 0.935], [3.535, 10.476, 0.225], [1.675, 3.283, 7.926], [2.7, 8.162, 2.345], [1.623, 7.889, 9.25], [5.55, 6.672, 3.075], [3.746, 2.54, 10.453], [8.248, 9.071, 2.283], [0.56, 10.076, 3.662], [3.52, 1.222, 5.441], [9.32, 1.672, 9.153], [2.327, 1.716, 2.349], [7.193, 7.899, 6.404], [2.716, 5.496, 0.428]]}}, "run_times": ["melt and quench on the learned potential PET-MAD-S 1.6 (with VASP's single points, to correct its pressure), 6 runs (98 atoms): 8,192 to 9,173 s each on 4 vCPUs (AMD EPYC).", "r²SCAN+rVV10 relaxation in VASP, 6 runs (98 atoms): 389 to 1,915 s each on 16 vCPUs (AMD EPYC).", "r²SCAN response to a field in VASP, 4 runs (98 atoms): 1,600 to 3,733 s each on 16 vCPUs (AMD EPYC, Intel Xeon).", "r²SCAN+rVV10 force constants in VASP, 4 runs (98 atoms): 953 to 1,155 s each on 16 vCPUs (AMD EPYC).", "r²SCAN+rVV10 elastic constants in VASP, 6 runs (98 atoms): 1,165 to 2,178 s each on 16 vCPUs (AMD EPYC, Intel Xeon).", "HSE06 levels in VASP, 4 runs (98 atoms): 415 to 543 s each on 16 vCPUs (AMD EPYC).", "r²SCAN optical spectrum in VASP, 4 runs (98 atoms): 820 to 1,617 s each on 16 vCPUs (AMD EPYC, Intel Xeon)."]}